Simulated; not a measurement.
{"formula": "CuBrCl3", "space_group": "P-1", "property": "optical response and colour of a metal", "method": {"name": "r²SCAN+rVV10", "program": "dft", "known_error": "In our tests on 21 metals, its reflectance near 633 nm missed the measured one by 4 percentage points in the median, but by 19 to 28 in copper, TiN and AuAl₂, and in an earlier test by 38 in VN."}, "notes": ["The spectrum is that of independent particles, without local fields or spin–orbit coupling. The free electrons' damping isn't calculated, but taken as 0.1 eV. The transitions between bands are smeared by 0.1 eV, and their lifetimes, which would smooth peaks and dips, are left out.", "A reflectance is a flat surface's at normal incidence, and the colour is that of its mirror reflection in daylight. They and ε are means over polarisations. The film is free-standing and has that mean ε, and the sunlight is AM1.5G. The sphere is far smaller than the wavelength, and a value for a range is a mean over photon energy. The dip is the lowest clear local minimum from 390 to 750 nm, and its place is only rough.", "r²SCAN+rVV10 puts the filled d bands of Cu too high, so any transitions from them begin too low, in a true metal by some tenths of an eV."], "caution": "The crystal's structure or ground state is in some doubt; see the notes after the results.", "structure": {"cell": {"a": 6.003, "b": 5.589, "c": 8.342, "alpha": 62.68, "beta": 90.79, "gamma": 79.1}, "sites": [["Cu", "2i", 0.2435, 0.4263, 0.1196], ["Br", "2i", 0.0753, 0.8747, 0.4239], ["Cl", "2i", 0.1033, 0.3187, 0.9193], ["Cl", "2i", 0.3577, 0.5248, 0.3225], ["Cl", "2i", 0.4309, 0.8473, 0.8324]], "relaxed_in": "r²SCAN+rVV10", "starting_structure": "a calculated one from the Alexandria database"}, "values": {"unscreened_plasma_energy_of_free_electrons_eV": null, "polarisation_of_plasmon_and_onset": "none, as they are those of the mean ε", "lowest_plasmon_eV": null, "interband_onset_eV": null, "reflectance_percent": {"450 nm": 27, "550 nm": 15, "633 nm": 22, "650 nm": 22}, "permittivity_at_633_nm": {"ε1": 2.3, "ε2": 4.2}, "dip_in_reflectance": {"wavelength_nm": 520, "reflectance_percent": 14}, "interband_ε2": {"0.5 eV": 29, "0.75 eV": 18, "1 eV": 6.6, "1.25 eV": 7.7, "1.5 eV": 5.7, "2 eV": 3.9, "3 eV": 4.3, "5 eV": 0.73}, "colour_CIELAB": {"L*": 48, "a*": 16, "b*": -15, "C*": 22}, "sunlight_absorbed_by_an_opaque_piece_percent": 73, "daylight_through_a_10_nm_film_percent": 73, "width_of_hyperbolic_range_eV": 0.79, "absorption_of_a_small_sphere_in_water_um2_per_um3": {"400 to 700 nm": 13, "700 to 1350 nm": 9.0}, "mean_interband_ε2_from_800_to_2500_nm": 12}, "ground_state": {"method": "r²SCAN+rVV10", "program": "dft", "energy_above_hull_meV_per_atom": 75, "magnetic_order": "none"}, "notes_on_the_results": {"notes": ["In this method it is a semimetal, whose few free carriers depend on how the Fermi level is smeared. Their plasma energy comes out about 0.3 eV (0.5 at 36° from b, 0.3 at 35° from a and 0.0 at 54° from b), which is too rough to count as a value, and the plasmon gets none either.", "Up to 8 eV, the mean ε₂ of the transitions between bands has local peaks of 29 at 0.6 eV and 8.5 at 3.4 eV. It is already over 1 at 0.3 eV, the lowest energy that is looked at, so no onset is given. But it falls under 1 higher up. Counting only energies below 5 eV, it stays there longest from 4.58 eV, and that stretch ends at 7.25 eV.", "At 633 nm, by axis, ε is −0.94 + 5.8i at 33° from a, 3.0 + 0.21i at 58° from a and 4.7 + 6.5i at 27° from c. Depending on the polarisation, the reflectance runs from 7 to 31%, a contrast of 24 points.", "Between 0.5 and 5 eV, a small sphere of it in water absorbs with its most prominent peak at 4.64 eV, where its cross-section for each volume is 125 μm² per μm³ and ε is −3.2 + 1.3i for the polarisation that absorbs most. The sphere's plasmon needs ε₁ near −3.5 and a small ε₂.", "From 4.05 eV to 4.84 eV the crystal is hyperbolic: ε₁ is negative for one polarisation and positive for another, and in both larger in size than ε₂. The loss matters least at 4.64 eV, where ε is −3.2 + 1.3i at 42° from b and 3.4 + 0.05i at 53° from b. Its lower end is set by the negative ε₁, and just beyond it ε is −8.3 + 8.4i at 42° from b. Its upper end is set by the negative ε₁, and just beyond it ε is −1.5 + 1.5i at 40° from b.", "The remaining notes are on the crystal's structure and ground state.", "The ground state's bands, in r²SCAN+rVV10, touch or overlap only slightly, and that functional can close a real gap."]}, "run_times": {"this_property": ["r²SCAN+rVV10 single point with independent-particle optics (10 atoms, 270 k-points, 135-point k-mesh for the optics, 115 bands, k·p interpolation between the k-points): 80 s on 16 vCPUs (Intel Xeon)."]}}